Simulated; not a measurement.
{"formula": "BaReH9", "space_group": "Cmcm", "property": "dielectric response", "method": {"name": "r²SCAN perturbation theory, at 0 K", "program": "dft", "known_error": "In our tests against measurements, in r²SCAN, electronic permittivities under 5, in transition metals' compounds, were typically 10% off (4 crystals), and static ones under 20 were 4% off (85, mostly measured at room temperature)."}, "notes": ["The indices and the reflectance, at normal incidence, hold well below the gap and above the vibrations, and the polarisability is by Clausius and Mossotti's relation. A single permittivity is a mean over directions, and the single index and the reflectance follow from the mean electronic permittivity. The principal indices are listed lowest first, and the birefringence is their spread.", "Tensors have x along a and y in the plane of a and b, and a Born tensor is that of the atom at its site's listed position, with a row for each direction of the field. An element's sites are numbered in the structure's order.", "The listed frequencies are harmonic, at Γ and transverse, with each degenerate set given once. Stability away from Γ wasn't calculated.", "The values leave out spin–orbit coupling.", "The remaining notes are on the crystal's structure and ground state.", "The gap in r²SCAN is typically 20 to 30% too narrow, by our tests.", "With spin–orbit coupling a gap in r²SCAN is usually too narrow, so it needn't be nearer the real one than the gap without."], "values": {"static_permittivity": 10.7, "electronic_permittivity": 3.56, "ionic_permittivity": 7.18, "refractive_index": 1.89, "principal_refractive_indices": [1.869, 1.877, 1.912], "birefringence": 0.042, "reflectance_below_the_gap": 0.094, "electronic_polarisability_Å3_per_formula_unit": 12.4, "static_permittivity_tensor": [[9.95, 0, 0], [0, 10.6, 0], [0, 0, 11.7]], "electronic_permittivity_tensor": [[3.49, 0, 0], [0, 3.52, 0], [0, 0, 3.65]], "born_charges_e": [{"site": "Ba", "mean": 2.72, "tensor": [[2.67, 0, 0], [0, 2.55, 0], [0, -0.08, 2.95]]}, {"site": "Re", "mean": -1.58, "tensor": [[-1.28, 0, 0], [0, -1.67, 0], [0, 0, -1.78]]}, {"site": "H1", "mean": -0.09, "tensor": [[0.24, 0, 0], [0, -0.65, 0], [0, 0, 0.14]]}, {"site": "H2", "mean": -0.08, "tensor": [[0.12, 0, 0], [0, 0.04, 0.34], [0, 0.37, -0.39]]}, {"site": "H3", "mean": -0.19, "tensor": [[-0.42, -0.46, 0], [-0.47, -0.21, 0], [0, 0, 0.07]]}, {"site": "H4", "mean": -0.13, "tensor": [[-0.26, 0.15, 0.4], [0.16, 0.03, -0.2], [0.4, -0.19, -0.17]]}], "infrared_active_frequencies_cm-1": [56, 76, 83, 84, 119, 220, 231, 337, 482, 722, 735, 774, 783, 937, 966, 995, 1015, 1047, 1081, 1881, 1906, 1913, 1978, 1993, 2013, 2059, 2132], "permittivity_that_each_adds": [0.02, 2.2, 1.94, 2.54, 0.0, 0.06, 0.01, 0.01, 0.01, 0.11, 0.09, 0.01, 0.06, 0.0, 0.0, 0.0, 0.0, 0.0, 0.0, 0.05, 0.04, 0.03, 0.0, 0.0, 0.01, 0.0, 0.0], "other_optical_frequencies_cm-1": [60, 61, 63, 104, 226, 237, 297, 313, 333, 496, 732, 751, 778, 814, 857, 860, 891, 894, 937, 971, 998, 1016, 1049, 1083, 1093, 1094, 1905, 1924, 1944, 1945, 1964, 1985, 2005, 2027, 2059, 2136], "highest_polar_longitudinal_frequency_cm-1": 2137}, "measured": ["Measured on BaReH9 (P63/mmc): highest zone-centre phonon 1991 cm⁻¹ (powder, Raman spectroscopy)."], "structure": {"cell": {"a": 5.287, "b": 9.145, "c": 9.363}, "sites": [["Ba", "4a", 0, 0, 0], ["Re", "4c", 0, 0.3334, 0.25], ["H", "4c", 0, 0.1527, 0.25], ["H", "8f", 0, 0.4234, 0.0946], ["H", "8g", 0.225, 0.4652, 0.25], ["H", "16h", 0.2281, 0.2656, 0.1411]], "relaxed_in": "r²SCAN", "starting_structure": "a calculated one from the Open Quantum Materials Database"}, "ground_state": {"method": "r²SCAN", "program": "dft", "energy_above_hull_meV_per_atom": 0, "magnetic_order": "none"}, "notes_on_the_results": {"notes": ["Of the 7.18 that the ions add to the mean permittivity, 2.54 comes from the vibration at 84 cm⁻¹ (kinetic energy 57% Ba and 39% Re), 2.20 from that at 76 cm⁻¹ (59% Ba and 40% Re) and 1.94 from that at 83 cm⁻¹ (58% Ba and 40% Re). The polar vibrations' mean frequency, weighted by what each adds and taken over inverse squares, is 84 cm⁻¹.", "The lowest optical vibration's kinetic energy is 100% Ba, and the highest one's 100% H.", "The structure's symmetry forbids piezoelectricity."]}, "run_times": {"this_property": ["r²SCAN DFPT Γ-point phonons, permittivity and Born charges with their ground state (22 atoms, 48 k-points, further k-points of its own for the field's response): 34 s on 16 vCPUs (Intel Xeon)."]}}